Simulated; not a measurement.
{"formula": "CaCuIn2", "space_group": "Cmcm", "property": "surface energy and work function", "of": {"face": "(1 0 0)", "termination": "CaCuIn2, with CaCuIn2 at 2.22 Å beneath it as cut"}, "method": {"name": "r²SCAN on a slab", "program": "dft", "known_error": "In our r²SCAN tests, work functions were 0.2 eV too low on average and up to 0.7 (37 faces of 16 crystals), and five elements' mean surface energies within 21% of measurement; compounds' are untested."}, "notes": ["The surface stress is rough: in our test on one face of a metal, it went from 0.8 to 1.9 N/m with the mesh and the thickness.", "The cut breaks 20.0 Ca–In (3.26 to 3.50 Å), 10.0 Cu–In (2.77 Å), 5.0 Ca–Cu (3.22 Å) and 5.0 In–In (3.26 Å) bonds per nm², for the two new faces together.", "The slab is bare and stoichiometric. A learned potential (PET-OMat) chose its cut and starting positions, from which r²SCAN relaxed it. A reconstruction may have been missed, and no other thickness was tried."], "values": {"surface_energy_J_per_m2": 0.98, "work_function_eV": 3.8, "tensile_surface_stress_averaged_over_directions_N_per_m": 0.9, "outer_atoms_move_out_from_slab_middle_A": {"Ca": -0.01, "Cu": -0.16, "In": 0.06}}, "structure": {"cell": {"a": 4.432, "b": 10.74, "c": 7.431}, "sites": [["Ca", "4c", 0, 0.067, 0.25], ["Cu", "4c", 0, 0.7846, 0.25], ["In", "8f", 0, 0.3557, 0.0516]], "relaxed_in": "r²SCAN", "starting_structure": "a measured one from the Crystallography Open Database", "slab": {"atoms": 40, "thickness_A": 11.1, "surface_cell": {"a": 7.43, "b": 10.74, "gamma": 90.0}}}, "ground_state": {"method": "r²SCAN", "program": "dft", "energy_above_hull_meV_per_atom": 39, "magnetic_order": "none"}, "run_times": {"this_property": ["The learned potential PET-OMat, first guess at the structure, which DFT may not use (8 atoms): 8 s on 4 vCPUs (AMD EPYC).", "The learned potential PET-OMat, screening and relaxations of candidate slabs, 3 runs (at most 112 atoms): from 27 s (1 face) to 1.9 min (14 faces) on 16 vCPUs, summing to 3.0 min.", "r²SCAN relaxation in a fixed cell, 5 runs (cell with vacuum): from 26 s (24 atoms, 45 k-points, 4 steps) to 1.7 min (32 atoms, 35 k-points, 5 steps) on 16 vCPUs (AMD EPYC), summing to 3.9 min.", "r²SCAN single point, 9 runs: from 14 s (8 atoms, 1,521 k-points) to 2.1 min (32 atoms, 70 k-points, cell with vacuum) on 16 vCPUs (AMD EPYC), summing to 6.1 min.", "Together these used 3.5 vCPU-hours.", "These runs were for 5 cuts of its faces together."]}}